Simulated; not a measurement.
{"formula": "Ti2CrNi9", "space_group": "P4/mmm", "property": "magnetic ground state among collinear orders", "method": {"name": "r²SCAN", "program": "dft", "known_error": "On metals of V to Ni other than oxides and halides in our tests, it told rightly whether a magnet has a net moment or is an antiferromagnet in 82 of 96, made strong magnets' net moments 14% too large on average, and gave moments to 13 of 22 that have no magnetic order. Its competing phases and elements may have used any of our builds. Put on one zero, their energies agreed within 0.13 meV per atom in nine of ten, but about one magnetic run in fifty ended in another state."}, "notes": ["The moments are spins alone, and a site's is that within a sphere whose radius is about 0.4 of its atom's shortest bond.", "A label such as Ni1 counts that element's sites, in the structure's order.", "The polarisation is averaged over about 0.1 eV.", "Moments that are too large can reverse the polarisation's sign, as they do in iron.", "r²SCAN puts the magnetic metals Cr, Fe and Co too low in energy beside many of their compounds, so one that has been made can seem unstable, most of all where that element is among its competing phases.", "In our tests r²SCAN made most magnetic metals' net moments too large, a few by over half. A weak moment can be several times too large, and even a large one may not be real."], "caution": "Some of these results are doubtful; see the notes after them.", "values": {"magnetic_order": "ferromagnetic", "kind_of_order_is_decided_in_this_method": true, "net_moment_μB_per_formula_unit": 2.52, "magnetisation_T": 0.22, "site_moments_μB": {"Cr": 2.64, "Ni1": -0.07, "Ni3": -0.04, "Ni4": -0.04}, "spin_polarisation_at_fermi_level_percent": 89, "list_of_orders": [{"order": "parallel spins", "energy_meV_per_magnetic_atom": 0}, {"order": "spins opposed in none of the Cr–Cr pairs at 3.56 Å, none at 5.03 Å and all at 10.68 Å", "energy_meV_per_magnetic_atom": 6.2}, {"order": "spins opposed in 1/4 of the Cr–Cr pairs at 3.56 Å, half at 5.03 Å and none at 10.68 Å", "energy_meV_per_magnetic_atom": 33}, {"order": "spins opposed in all of the Cr–Cr pairs at 3.56 Å, none at 5.03 Å and none at 10.68 Å", "energy_meV_per_magnetic_atom": 51}]}, "structure": {"cell": {"a": 3.558, "c": 10.682}, "sites": [["Ti", "2g", 0, 0, 0.3313], ["Cr", "1a", 0, 0, 0], ["Ni", "1c", 0.5, 0.5, 0], ["Ni", "2e", 0, 0.5, 0.5], ["Ni", "2h", 0.5, 0.5, 0.333], ["Ni", "4i", 0, 0.5, 0.1654]], "relaxed_in": "r²SCAN", "starting_structure": "a calculated one from the Alexandria database"}, "ground_state": {"method": "r²SCAN", "program": "dft", "energy_above_hull_meV_per_atom": 28}, "notes_on_the_results": {"notes": ["By their coarse meshes of k-points, the list's energies can be several meV off.", "This is the lowest state found from nine collinear starts. The list's distances and energies, per Cr, are from rougher runs with fewer k-points, on the structure relaxed from parallel spins. With the two compared states relaxed and with the full k-points, the best other state lies 5.2 meV per Cr higher. The list leaves out further states, from +55 up."]}}